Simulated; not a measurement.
{"formula": "CuGa3As2Se2", "space_group": "P-4m2", "property": "point defect", "of": {"defect": "Cu on Ga's site", "site": ["Ga", "1d", 0, 0, 0.5]}, "method": {"name": "HSE06 supercell at one k-point, with the atoms held where r²SCAN left them after a search in PBEsol, and corrected for its size", "program": "VASP 6.6.1, with our DFT code for the band gap and the permittivities, and pydefect 0.10.1 for the correction", "known_error": "This sort of defect wasn't checked systematically, but donors' levels deeper than 0.1 eV were 0.3 eV from measured ones on average, and anion vacancies' 0.5 eV."}, "notes": ["Only the nearest neighbours are listed, so longer bonds may be left out.", "A shallow level's depth isn't the hybrid's own, since the model takes its mass and permittivity from the study in r²SCAN.", "The remaining notes are on the crystal's structure and ground state.", "r²SCAN puts Cu's and Ag's filled d levels too high, so such a compound's gap is typically 0.6 to 1.1 eV too narrow, and can close."], "caution": "Some of these results are doubtful; see the notes after them.", "values": {"host_band_gap_eV": 0.97, "stable_charges": [0, -1, -2], "further_charges_may_be_stable": true, "transition_levels": [{"charges": "0/-1", "above_valence_band_eV": 0.05, "below_conduction_band_eV": 0.92, "kind": "shallow acceptor"}, {"charges": "-1/-2", "above_valence_band_eV": 0.2, "below_conduction_band_eV": 0.77, "kind": "shallow acceptor"}]}, "structure": {"cell": {"a": 3.976, "c": 11.282}, "sites": [["Cu", "1a", 0, 0, 0], ["Ga", "1d", 0, 0, 0.5], ["Ga", "2f", 0.5, 0.5, 0.2484], ["As", "2g", 0, 0.5, 0.3737], ["Se", "2g", 0, 0.5, 0.8801]], "relaxed_in": "r²SCAN", "starting_structure": "a calculated one, made by putting other elements into a structure from the Materials Project or the Crystallography Open Database and relaxing it with the learned potential PET-OMat"}, "ground_state": {"method": "r²SCAN", "program": "our DFT code", "energy_above_hull_meV_per_atom": 9, "magnetic_order": "none"}, "notes_on_the_results": {"notes": ["Charges from 0 to −4 were calculated, in a supercell of 64 atoms whose images lie 11.2 Å apart. There, at one mean-value k-point, away from Γ, VASP relaxed 13 defect structures with PBEsol, and then, with r²SCAN, the best at each charge that the defect held. A relaxation stops, often at its first step in the second functional, once it is predicted to gain under 4 meV more in the first or 8 meV in the second, and that gain is counted. One that runs out of steps may have up to 50 meV left. The size correction (after Kumagai and Oba) uses a static permittivity of 11.5 to 12.3 by axis, from our DFT code's perturbation theory with r²SCAN. That functional gives this crystal a direct gap of only 0.30 eV, so the permittivity is a rough one, from a coarse k-mesh that avoids the points of high symmetry. Of two sites it is on the one that is lowest at a charge of −2, by 0.24 eV in PBEsol. Its other charges were started only there, and on another site its levels may differ.", "VASP then ran HSE06 on two of the defect's structures and on the perfect cell, with the atoms held. Those are the states that were stable in r²SCAN or might become so, and the hybrid hasn't tested any other charge. The valence-band top is the perfect cell's highest level, moved by r²SCAN's step from its k-point to the true top, and the gap of 1.0 eV is HSE06's by our DFT code.", "As the Fermi level rises through the gap, the defect's charge goes from 0 to −1, then −2. (0/−1) is shallow: no deeper state of its hole was found, and a hydrogen-like model with a calculated band mass of 0.53 free-electron masses binds it by roughly 0.05 eV. (−1/−2) is shallow: no deeper state of its hole was found, and a hydrogen-like model with a calculated band mass of 0.53 free-electron masses binds it by roughly 0.2 eV. No positive state was found to be stable in the gap.", "Counting from the valence-band top, the study from r²SCAN's energies, in the same gap, has (0/−1) shallow, about 0.05 eV from the valence-band top by a hydrogen-like model; (−1/−2) shallow, about 0.2 eV from the valence-band top by a hydrogen-like model.", "At a charge of −2, it has 4 As at 2.35 Å, where Ga had 4 As at 2.45 Å.", "In HSE06 some of the charge is in a band at a charge of −1, so that state is left out.", "Where Cu has a partly filled d or f shell, its levels are less sure, since its structures and spins are r²SCAN's, and a hybrid too can misplace such a shell. No run was made at a positive charge, since the search stops where PBEsol shows no level of the defect's own for more holes, so such a state isn't ruled out.", "These further numbers aren't settled. A state at a charge of −1 isn't counted, since some of the charge is in a band. If it is counted, then by HSE06's own states, at −1 and −2, (−1/−2) lies 0.38 eV above the valence-band top. The energy of so spread a hole depends on the cell. At its one k-point, the perfect crystal's highest filled level lies 0.11 eV below the valence-band top, and the hole gains up to 0.09 eV by exchange with itself."]}, "run_times": {"this_property": ["Our DFT code, r²SCAN single point (8 atoms, 50 k-points): 9 s on 4 vCPUs (AMD EPYC).", "Our DFT code, HSE06 single point with band energies, 2 runs (8 atoms, 147 k-points): 71 s (bands at 2 k-points) and 2.4 min (bands at 5 k-points) on 16 vCPUs (AMD EPYC).", "Our DFT code, HSE06 single point (8 atoms, 147 k-points): 47 s on 16 vCPUs (AMD EPYC).", "Our DFT code, r²SCAN single point with band energies (8 atoms, 150 k-points, bands at 4 k-points): 14 s on 4 vCPUs (AMD EPYC).", "Our DFT code, r²SCAN DFPT permittivity and Born charges with their ground state (8 atoms, 50 k-points): 4.5 min on 4 vCPUs (AMD EPYC).", "Our DFT code, r²SCAN DFPT Γ-point phonons with their ground state (8 atoms, 50 k-points): 24 min on 4 vCPUs (AMD EPYC).", "pydefect, finite-size charge corrections, 13 runs: 2 to 3 s each on 4 vCPUs, summing to 27 s.", "Its runs, timed or not, include those on the perfect crystal, and the semilocal search for the defect's structures."]}}